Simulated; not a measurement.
{"formula": "PtSe2", "space_group": "P-3m1", "property": "the electronic and static permittivities, Born charges and optical vibrations at Γ", "method": {"name": "the dielectric response, starting from the crystal as relaxed in BLYP", "program": "our DFT code", "run_in": "BLYP", "as_run": ["Our DFT code calculated the response to a field and the vibrations at Γ by perturbation theory in BLYP, for the relaxed crystal. The k-mesh may be coarse for the vibrations. It wasn't refined further, since a small error in their forces would change the static permittivity by under 4%."], "by_quantity": ["birefringence: BLYP, of the electrons alone, at long wavelengths; in size", "refractive index: BLYP, of the electrons alone, at long wavelengths"], "in_general": "Perturbation theory gives the electronic permittivity and, except in most magnets, the Born charges. Where it can't take the ground state's functional, another stands in. Harmonic vibrations give the ions' part. Against measurements, r²SCAN's electronic permittivity was typically 5% off (HSE06's 2%), at worst 31% high or 66% low, and the top frequency 3%. Across 120 crystals, r²SCAN's static permittivity was typically 4% off below 20, and 21% above. Our DFT code gives the electrons' response and force constants. A repeat uses VASP. Our own scripts take slopes where runs give only forces or Berry phases, impose symmetry and sum rules, find the modes, and apply Gonze and Lee's formulas.", "caveats": ["In our tests r²SCAN's ε∞ was 7% above measurement in GaAs, but 29% in Cu₂O, whose band edge has d states."]}, "notes": ["Our DFT code calculated the response to a field and the vibrations at Γ by perturbation theory in BLYP, for the relaxed crystal. The k-mesh may be coarse for the vibrations. It wasn't refined further, since a small error in their forces would change the static permittivity by under 4%."], "caution": "Some of these results are doubtful; see the notes after them.", "values": {"electronic_permittivity": 7.59, "static_permittivity": 8.1, "refractive_index": 2.756, "birefringence": 1.888, "lowest_optical_vibration_at_Γ_in_cm⁻¹": 157, "highest_vibration_at_Γ_without_the_longitudinal_shift_in_cm⁻¹": 210, "highest_vibration_at_Γ_with_the_longitudinal_shift_in_cm⁻¹": 210}, "structure": {"cell": {"a": 3.82, "c": 10.914}, "sites": [["Pt", "1a", 0, 0, 0], ["Se", "2d", "1/3", "2/3", 0.1219]], "relaxed_in": "BLYP", "starting_structure": "a measured one from the Crystallography Open Database"}, "notes_on_the_results": {"notes": ["Electronic permittivity ε∞, with the ions held: 10.48 in the plane of a and b and 1.82 along c, with a mean of 7.59. Well below the gap and above the vibrations, the mean gives a refractive index of 2.756, and the birefringence is 1.888, with the lower index for a field along c. In BLYP, whose gaps are usually too narrow, the least direct gap is only 1.41 eV, so the index and the figures that follow from it may be too large. In our tests r²SCAN's ε∞ was 7% above measurement in GaAs, but 29% in Cu₂O, whose band edge has d states.", "Born charges in e, as means over directions: Pt +1.70 (principal values +0.01, +2.55 and +2.55), Se −0.85 (principal values −1.28, −1.28 and −0.01).", "Static permittivity, with the ions free and the cell held: 11.2 in the plane of a and b and 1.82 along c, with a mean of 8.05. Of the 0.46 that the ions add to the mean, 0.46 comes from the vibration at 197 cm⁻¹ (kinetic energy 55% Se and 45% Pt). The polar vibrations' mean frequency, weighted by what each adds and taken over inverse squares, is 197 cm⁻¹.", "Optical vibrations at Γ, without the longitudinal shift, in cm⁻¹: 157 (×2), 187, 197* (×2), 210*. Those marked * are infrared-active. The lowest one's kinetic energy is 100% Se, and the highest one's 55% Se and 45% Pt. With the field that a long polar wave brings, the highest frequency in any direction is 210 cm⁻¹."], "on_the_method": {"caveats": ["In BLYP, whose gaps are usually too narrow, the least direct gap is only 1.41 eV, so the index and the figures that follow from it may be too large.", "Its layers, chains or molecules are all but unbound in this functional, so its volume probably depends on where the relaxation stopped."]}}, "run_times": {"this_calculation": ["Our DFT code, BLYP DFPT Γ-point phonons, permittivity and Born charges with their ground state (3 atoms, 192 k-points, 400-point k-mesh for the field's response in a reduced basis, cell with vacuum): 2.0 min on 4 vCPUs (Intel Xeon)."]}}